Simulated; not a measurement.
{"series": "CH3CO* → CH2CO* + H* on Ir(111)", "what_changes": "the layer that covers the face", "about": "These values are gathered from the members' own records, and the series may have further members that aren't given here. A pair of members is compared in the methods that have both. The methods disagree on it if two put it in opposite orders, each by more than any stated margin, and it's otherwise too close to tell if one is within that margin. Signs are counted likewise. A percentage is null where the mean size is within the margin. Agreement between methods doesn't show that they're right.", "quantities": [{"quantity": "the top above the reactants, in eV", "methods_and_checks": ["Plane-wave PAW DFT. rev-vdW-DF2 made the structures and vibrations, from starts that learned potentials proposed, and r²SCAN+rVV10, optB88-vdW and RPBE are single points on those structures. optB88-vdW is close kin to rev-vdW-DF2, so their agreement shows little. RPBE has no dispersion, so it binds large fragments too weakly, to the slab and to each other. A star marks what is adsorbed. Energies are electronic, with no zero-point energy unless they say so. PET-MAD ran with D3 dispersion. A covered cell keeps its whole layer, and no barrier to getting through that is counted. Against 15 barriers of small molecules on Ru, Rh, Ir and NiAl, derived from measurements (three are those of functionals that match molecular beams, one of them RPBE), the mean absolute error was 0.41 eV (46% of the mean size) in rev-vdW-DF2, 0.50 (55%) in r²SCAN+rVV10, 0.35 (39%) in optB88-vdW and 0.16 (18%) in RPBE. On average rev-vdW-DF2 put the 7 from the gas 0.56 eV (77%) too low, the 5 splittings on the surface 0.29 eV (31%) too low and the 3 recombinations 0.28 eV (22%) too high. In rev-vdW-DF2, 29 differences between them of over 0.2 eV (0.87 on average) were 58% off, and 86% had the right sign. So rev-vdW-DF2 missed our pass mark (0.2 eV and 25%, with differences under 50% off and 85% right in sign). RPBE met it. Trends between faces are barely tested. No measured case had a halogen, a precursor or a large ligand, or was on Mo or a silicide. That check is of clean faces. Among spectators only two values were checked, water's binding among O on Ru and CO's barrier to burning among O on Rh (with 0.44 of a layer, against the measured 0.5), and the mean absolute error was 0.18 eV (20% of the mean size) in rev-vdW-DF2, 0.33 (37%) in r²SCAN+rVV10, 0.18 (21%) in optB88-vdW and 0.27 (30%) in RPBE. These are too few for a pass."], "members": [{"member": "none", "rev-vdW-DF2": 0.95, "r²SCAN+rVV10": 0.88, "optB88-vdW": 1.08, "RPBE": 1.19}, {"member": "CO*, 8 in the cell, or 7.8 a nm²", "note": "Its own record lists doubts. ", "rev-vdW-DF2": 1.28, "r²SCAN+rVV10": 1.24, "optB88-vdW": 1.43, "RPBE": 1.57}, {"member": "Zn*, 16 in the cell, or 15.5 a nm²", "rev-vdW-DF2": 1.63, "r²SCAN+rVV10": 1.66, "optB88-vdW": 1.64, "RPBE": 1.92}], "agreement": {"margin": 0.05, "all methods but RPBE": {"on_each_member's_sign": {"agree": 3, "disagree": 0}, "on_each_pair's_order": {"agree": 3, "disagree": 0}}, "all methods": {"on_each_member's_sign": {"agree": 3, "disagree": 0}, "on_each_pair's_order": {"agree": 3, "disagree": 0}}, "r²SCAN+rVV10 against rev-vdW-DF2": {"on_each_member's_sign": {"agree": 3, "disagree": 0}, "on_each_pair's_order": {"agree": 3, "disagree": 0}, "mean_difference": -0.0267, "mean_absolute_difference_as_percent_of_the_mean_size": 3.6, "mean_absolute_difference_in_changes_between_members_as_percent_of_their_mean_size": 14.7}, "optB88-vdW against rev-vdW-DF2": {"on_each_member's_sign": {"agree": 3, "disagree": 0}, "on_each_pair's_order": {"agree": 3, "disagree": 0}, "mean_difference": 0.0967, "mean_absolute_difference_as_percent_of_the_mean_size": 7.5, "mean_absolute_difference_in_changes_between_members_as_percent_of_their_mean_size": 20.6}, "RPBE against rev-vdW-DF2": {"on_each_member's_sign": {"agree": 3, "disagree": 0}, "on_each_pair's_order": {"agree": 3, "disagree": 0}, "mean_difference": 0.273, "mean_absolute_difference_as_percent_of_the_mean_size": 21.2, "mean_absolute_difference_in_changes_between_members_as_percent_of_their_mean_size": 7.4}}}]}